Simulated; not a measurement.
{"formula": "CsH", "space_group": "Cmcm", "property": "electric field gradients and quadrupole couplings", "method": {"name": "r²SCAN+rVV10", "program": "dft", "known_error": "In our tests on 74 crystals, 83 quadrupole couplings of various elements lay typically 10% from the measured ones, and within 25% four times in five, though small ones can be far off."}, "notes": ["The gradients are for atoms at rest. Vzz is the tensor's principal value of largest size. A coupling is the size of eQVzz/h, for the isotope's tabulated quadrupole moment Q (Stone, IAEA, INDC(NDS)-0833, 2021).", "Our tests had no ²H.", "The remaining notes are on the crystal's structure and ground state.", "The gap in r²SCAN+rVV10 is typically 20 to 30% too narrow, by our tests."], "caution": "Some of these results are doubtful; see the notes after them.", "values": {"sites": {"Cs": {"Vzz_1e21_V_per_m2": -4.03, "asymmetry": 0.8, "Vzz_axis": "along c", "isotope": "133Cs", "quadrupole_coupling_size_MHz": 0.335, "highest_NQR_line_MHz": 0.067}, "H": {"Vzz_1e21_V_per_m2": 0.014, "asymmetry": 0.82, "isotope": "2H", "quadrupole_coupling_size_MHz": 0.001, "highest_NQR_line_MHz": 0.0009}}}, "structure": {"cell": {"a": 3.911, "b": 11.507, "c": 5.014}, "sites": [["Cs", "4c", 0, 0.1208, 0.25], ["H", "4c", 0, 0.3891, 0.25]], "relaxed_in": "r²SCAN+rVV10", "starting_structure": "a calculated one from the Materials Cloud three-dimensional crystals database, as copied in the data set Massive Atomic Diversity"}, "ground_state": {"method": "r²SCAN+rVV10", "program": "dft", "energy_above_hull_meV_per_atom": 16, "magnetic_order": "none"}, "notes_on_the_results": {"notes": ["Where the asymmetry is near 1, Vzz's sign and axis say little.", "The remaining notes are on the crystal's structure and ground state.", "The crystal lies 16 meV per atom above another structure of this formula, one from the Materials Project in space group Pm-3m.", "Another structure of this formula, a measured one (COD 9008622) in space group Fm-3m, lies 9 meV per atom below the crystal."]}, "run_times": {"this_property": ["r²SCAN+rVV10 single point with electric field gradients (4 atoms, 320 k-points): 7 s on 4 vCPUs (AMD EPYC)."]}}